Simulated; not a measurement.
{"molecule": "YI", "what": "How yttrium monoiodide ionises, takes up an electron and breaks into ions, in the gas", "formula": "IY", "about": "Each species is calculated as one molecule in vacuum, in its lowest form found. Molecules are chosen to fill series, and some have never been made.", "series": ["The ions of MI, in the gas", "The ions of YX, in the gas", "The ions of YIₙ, in the gas", "Ions by the loss of I from MI, in the gas", "Ions by the loss of X from YX, in the gas", "Ions by the loss of I from YIₙ, in the gas"], "method": {"program": "PySCF 2.15.1, with density fitting. Our own code converges most of its orbitals, by direct minimisation, moves the atoms, and does some of its sums in a faster order.", "structures": "Relaxed in ωB97X-D3(BJ) and def2-TZVP (def2-SVP on C and H past 12 atoms), with core potentials beyond Kr, and with diffuse s and p functions for an anion. Differences of its forces gave the harmonic vibrations. Hirshfeld's charges and spins rest on spherical, spin-restricted Hartree–Fock atoms in their ground configurations, with fractional fillings.", "search": "A neutral's shapes, conformers and spins were searched with the learned potential OrbMol-v2, and then with DFT. Each ion was relaxed in its likely spins, first in def2-SVP, from the neutral's structure, from forms that the potential proposed and, with up to 8 atoms, from stretched and bent ones. It's the lowest form that any start reached, even if its bonds changed. Other isomers weren't searched for, and may lie lower.", "energies": "Differences of single points on those structures, with all electrons and scalar relativity (X2C), in x2c-TZVPPall with diffuse s, p and d functions (on H, x2c-TZVPall with a diffuse s). Each electronic state is the lowest found in ωB97X-D3(BJ), and the other methods start from it. Open shells are unrestricted, and so is a singlet where that was found to lower it. The main method is ωB97M-V, whose VV10 term is added after convergence, and B2GP-PLYP is a double hybrid. Each species has the spin that is lowest in ωB97M-V, unless all three other functionals put another lower. PBE0, and r²SCAN more so, tend to spread a hole or an extra electron too widely, which makes such ions too stable. An anion counts only if it holds its electron, in ωB97M-V and at its own structure, since the energy of one that doesn't depends on the basis.", "CCSD(T)": "On BHandHLYP's determinant of the same state, in x2c-QZVPPall with diffuse s to f functions (on H, x2c-TZVPPall with diffuse s and p). The empty orbitals are cut to the natural ones with fillings over about 10⁻⁴, and MP2 adds the rest. The valence is correlated, with the outer core of groups 1 to 12 and the filled d shell of groups 13 and 14. It isn't extrapolated to a complete basis.", "shared_terms": "Every method's value includes the same spin–orbit shift, from two-component X2C with Boettger's screening, in a split-valence basis, with 30% exact and 70% non-collinear Slater exchange, whose spin part is scaled where a transition metal's spin would otherwise change. In tests that scaling itself lowered a state by up to 0.14 eV (2% of an ionisation energy), and which states had it isn't recorded. The shift can also miss much of a degenerate level's lowering, which matters most in small radicals of heavy metals. Adiabatic values and thresholds are for 0 K, with the same unscaled zero-point energies. Vertical ones have none. An affinity is positive where the anion lies below the neutral.", "neutrals_whose_search_was_refined_in_PBE0-D3(BJ)_in_dft": ["YI"]}, "checks_against_measurements": ["On 24 measured vertical ionisation energies of transition metals' compounds (d⁰ and d¹⁰ halides and oxides, metallocenes and two carbonyls), ωB97M-V is off by a mean of 0.22 eV (2.3%), which passes the limit of 5% that was set beforehand, as do its trends. It had no case like this one, so this counts as unchecked.", "On 23 measured adiabatic ionisation energies of transition metals' compounds (small oxides, carbonyls, Cp compounds and three monofluorides), ωB97M-V is off by a mean of 0.22 eV (2.9%), which passes the limit of 5% that was set beforehand, as do its trends. It had no case like this one, so this counts as unchecked.", "On 36 measured adiabatic electron affinities of transition metals' compounds (mostly oxides and carbonyls, with only two halides), ωB97M-V is off by a mean of 0.20 eV (9.8%), which passes the limit of 12% that was set beforehand, as do its trends. It had no case like this one, so this counts as unchecked.", "On 14 measured vertical detachment energies (two thirds of them of metal halides' closed-shell anions), ωB97M-V is off by a mean of 0.13 eV (2.7%), but that is too few to judge. It gave no value for 1 more. Its mean signed error is -2.0%, and its largest is 0.22 eV. Its differences between related molecules are 17% off, and 5 of the 5 that are clearly not zero have the right sign. The other methods' mean errors are PBE0-D3(BJ) 11.1% on 14, r²SCAN-D4 15.0% on 14, B2GP-PLYP-D3(BJ) 5.4% on 14, CCSD(T) 1.2% on 14.", "On 16 measured thresholds of dissociative ionisation (of halomethanes, three hydrides and three carbonyls), ωB97M-V is off by a mean of 0.25 eV (2.1%), which passes the limit of 3% that was set beforehand, as do its trends. It had no case like this one, so this counts as unchecked.", "Vertical affinities and the other thresholds have no check of their own."], "check_of_the_search": "120 of these molecules, of up to 25 atoms, were drawn at random and calculated again from other starts, with twice the search. Of 63 main-group ones, 59 kept their ionisation energies and adiabatic affinity within 0.05 eV (about 0.5% of an ionisation energy), and in 1 a value changed by over 0.2 eV or only one search found the ion. Of 57 with a transition metal, 54 kept their ionisation energies and adiabatic affinity within 0.05 eV (about 0.5% of an ionisation energy), and in none a value changed by over 0.2 eV or only one search found the ion.", "check_in_a_second_code": "Psi4 1.11 repeated ωB97M-V's single points for 56 small molecules drawn at random, from its own first guess and with no search for the electronic state. Of 99 adiabatic ionisation energies and affinities, 88 agree within 0.02 eV (about 0.2% of an ionisation energy, or 1% of an affinity), and 9 differ by over 0.1 eV. In 8 of those Psi4's total energies are the higher, as they would be if it stopped in a higher state. The median difference is 0.3 meV. ", "doubts": ["One determinant may give only part of the spin–orbit lowering of the free Y, so thresholds that produce it may be too high.", "ωB97X-D3(BJ)'s bonds from iodine to heavy atoms are often 1 to 2% shorter than PBE0-D3(BJ)'s, and probably too short and stiff. We estimate that this lowers every method's vertical affinity and detachment energy by about 0.05 eV for each iodine, and by up to 0.3 eV (10 to 17%) in SnI4.", "Some of these results are doubtful; see the notes after them."], "ionisation": {"vertical_ionisation_energy": {"eV": {"ωB97M-V": 6.46, "PBE0-D3(BJ)": 6.2, "r²SCAN-D4": 5.95, "B2GP-PLYP-D3(BJ)": 6.34, "CCSD(T)": 6.49}, "agreement": "They agree on its sign, and span 0.54 eV (8% of ωB97M-V's).", "of_which_eV": {"spin–orbit": -0.01}}, "adiabatic_ionisation_energy": {"eV": {"ωB97M-V": 6.47, "PBE0-D3(BJ)": 6.21, "r²SCAN-D4": 5.98, "B2GP-PLYP-D3(BJ)": 6.36, "CCSD(T)": 6.52}, "agreement": "They agree on its sign, and span 0.54 eV (8% of ωB97M-V's).", "of_which_eV": {"zero-point": 0.0, "spin–orbit": -0.01}}, "the_ion's_relaxation_from_the_neutral's_structure_in_ωB97M-V_eV": 0.01, "the_orbital_that_is_emptied_in_ωB97M-V": {"percent_on": {"Y 5s": 79, "Y 4d": 12, "beyond the free atoms' filled and partly filled shells": 7}, "rms_radius_Å": 2.1, "without_that_electron_it_is_a": "doublet"}}, "attachment": {"vertical_electron_affinity": {"eV": {"ωB97M-V": 0.55, "PBE0-D3(BJ)": 0.81, "r²SCAN-D4": 1.07, "B2GP-PLYP-D3(BJ)": 0.5, "CCSD(T)": 0.6}, "agreement": "They agree on its sign, and span 0.57 eV (104% of ωB97M-V's).", "of_which_eV": {"spin–orbit": 0.04}}, "adiabatic_electron_affinity": {"eV": {"ωB97M-V": 0.77, "PBE0-D3(BJ)": 0.99, "r²SCAN-D4": 1.25, "B2GP-PLYP-D3(BJ)": 0.71, "CCSD(T)": 0.82}, "agreement": "They agree on its sign, and span 0.54 eV (70% of ωB97M-V's).", "of_which_eV": {"zero-point": 0.0, "spin–orbit": 0.04}}, "anion's_vertical_detachment_energy": {"eV": {"ωB97M-V": 0.77, "PBE0-D3(BJ)": 1.02, "r²SCAN-D4": 1.27, "B2GP-PLYP-D3(BJ)": 0.71, "CCSD(T)": 0.8}, "agreement": "They agree on its sign, and span 0.56 eV (73% of ωB97M-V's).", "of_which_eV": {"spin–orbit": 0.04}}, "the_ion's_relaxation_from_the_neutral's_structure_in_ωB97M-V_eV": -0.21, "the_extra_electron's_orbital_in_the_relaxed_anion_in_ωB97M-V": {"percent_on": {"Y 4d": 79, "beyond the free atoms' filled and partly filled shells": 21}, "rms_radius_Å": 1.7, "without_that_electron_it_is_a": "singlet"}}, "breaking": {"a_threshold_is": "The least energy that an electron has to bring, for two parts at rest in their lowest forms. An ion can appear later than that, since no barrier or rate of breaking is calculated, and attachment happens only at the molecule's resonances, which aren't calculated either. A negative threshold means that the step gives out energy. To break a bond into neutrals or an ion pair, an electron usually has to excite the molecule first, which can take several eV more than the energy given. Only the breaks that are listed were calculated, and another, such as one within a ligand or the loss of H2 or HX, may need less.", "breaks": [{"parts": [{"species": "Y", "name": "yttrium atom", "spins": {"Y": "doublet", "Y⁺": "singlet"}, "in_ωB97M-V_eV": {"adiabatic ionisation energy": 6.17}, "notes": ["The lowest form found of Y⁻ doesn't hold its electron in ωB97M-V."]}, {"species": "I", "name": "iodine atom", "spins": {"I": "doublet", "I⁺": "triplet", "I⁻": "singlet"}, "in_ωB97M-V_eV": {"adiabatic ionisation energy": 10.32, "adiabatic electron affinity": 2.92}}], "thresholds": [{"bond dissociation energy at 0 K": "YI → Y + I", "eV": {"ωB97M-V": 3.55, "PBE0-D3(BJ)": 3.6, "r²SCAN-D4": 3.41, "B2GP-PLYP-D3(BJ)": 3.86, "CCSD(T)": 3.67}, "agreement": "They agree on its sign, and span 0.45 eV (13% of ωB97M-V's).", "of_which_eV": {"zero-point": -0.02, "spin–orbit": -0.33}}, {"dissociative ionisation": "e⁻ + YI → Y⁺ + I + 2 e⁻", "eV": {"ωB97M-V": 9.72, "PBE0-D3(BJ)": 9.85, "r²SCAN-D4": 9.57, "B2GP-PLYP-D3(BJ)": 9.99, "CCSD(T)": 9.78}, "agreement": "They agree on its sign, and span 0.42 eV (4% of ωB97M-V's).", "of_which_eV": {"zero-point": -0.02, "spin–orbit": -0.3}, "dissociation_energy_of_YI⁺_into_these_in_ωB97M-V_eV": 3.24}, {"dissociative ionisation": "e⁻ + YI → Y + I⁺ + 2 e⁻", "eV": {"ωB97M-V": 13.87, "PBE0-D3(BJ)": 13.96, "r²SCAN-D4": 13.79, "B2GP-PLYP-D3(BJ)": 14.13, "CCSD(T)": 13.93}, "agreement": "They agree on its sign, and span 0.34 eV (2% of ωB97M-V's).", "of_which_eV": {"zero-point": -0.02, "spin–orbit": -0.54}, "dissociation_energy_of_YI⁺_into_these_in_ωB97M-V_eV": 7.4}, {"dissociative attachment": "e⁻ + YI → Y + I⁻", "eV": {"ωB97M-V": 0.62, "PBE0-D3(BJ)": 0.63, "r²SCAN-D4": 0.41, "B2GP-PLYP-D3(BJ)": 0.95, "CCSD(T)": 0.73}, "agreement": "They agree on its sign, and span 0.54 eV (87% of ωB97M-V's).", "of_which_eV": {"zero-point": -0.02, "spin–orbit": -0.02}, "dissociation_energy_of_YI⁻_into_these_in_ωB97M-V_eV": 1.39}, {"ion pair": "e⁻ + YI → Y⁺ + I⁻ + e⁻", "eV": {"ωB97M-V": 6.79, "PBE0-D3(BJ)": 6.88, "r²SCAN-D4": 6.57, "B2GP-PLYP-D3(BJ)": 7.07, "CCSD(T)": 6.85}, "agreement": "They agree on its sign, and span 0.50 eV (7% of ωB97M-V's).", "of_which_eV": {"zero-point": -0.02, "spin–orbit": 0.01}}]}], "notes": ["In ωB97M-V the lowest dissociative ionisation here is e⁻ + YI → Y⁺ + I + 2 e⁻, at 9.72 eV. It's the lowest in the other methods too."]}, "structures": [{"species": "YI", "spin": "singlet", "spins_relaxed": ["singlet", "triplet"], "in_ωB97X-D3(BJ)": {"parts": [{"part": "Y", "count": 1, "Hirshfeld_charge_e": 0.23}, {"part": "I", "count": 1, "distances_Å": {"Y–I": 2.703}, "Hirshfeld_charge_e": -0.23}], "zero_point_energy_eV": 0.015, "harmonic_wavenumbers_cm⁻¹": "246", "atoms_Å": "Y 0.000 0.000 0.000; I -2.255 0.626 1.354"}}, {"species": "YI⁺", "spin": "doublet", "⟨S²⟩_in_ωB97M-V": 0.75, "starts_relaxed": {"by DFT": 4}, "in_ωB97X-D3(BJ)": {"parts": [{"part": "Y", "count": 1, "Hirshfeld_charge_e": 1.02, "Hirshfeld_spin": 0.97}, {"part": "I", "count": 1, "distances_Å": {"Y–I": 2.618}, "Hirshfeld_charge_e": -0.02, "Hirshfeld_spin": 0.03}], "zero_point_energy_eV": 0.018, "harmonic_wavenumbers_cm⁻¹": "288", "atoms_Å": "Y 0.000 0.000 0.000; I -2.190 0.634 1.287"}}, {"species": "YI⁻", "spin": "doublet", "⟨S²⟩_in_ωB97M-V": 0.76, "spins_relaxed": ["doublet", "quartet"], "starts_relaxed": {"by DFT": 5}, "in_ωB97X-D3(BJ)": {"parts": [{"part": "Y", "count": 1, "Hirshfeld_charge_e": -0.56, "Hirshfeld_spin": 0.98}, {"part": "I", "count": 1, "distances_Å": {"Y–I": 2.864}, "Hirshfeld_charge_e": -0.44, "Hirshfeld_spin": 0.02}], "zero_point_energy_eV": 0.011, "harmonic_wavenumbers_cm⁻¹": "180", "atoms_Å": "Y 0.000 0.000 0.000; I -2.392 0.711 1.407"}}], "notes_on_the_results": {"doubts": ["The spin–orbit shift, which is only rough for a transition metal's ions, is 0.54 eV for e⁻ + YI → Y + I⁺ + 2 e⁻ (and over 0.1 eV for 2 more thresholds).", "In the reference determinant of B2GP-PLYP-D3(BJ), YI⁻ is a mixture of spins (⟨S²⟩ is 0.93, against 0.75 for a pure doublet), which makes B2GP-PLYP-D3(BJ) less sure.", "The methods disagree on the spin of Y⁺: the triplet is lower in PBE0-D3(BJ) and r²SCAN-D4, by up to 0.10 eV. The relaxed Y⁺ is taken as the singlet in every method.", "In ωB97M-V, Y⁺ is a mixture of spins (⟨S²⟩ is 0.51, against 0.00 for a pure singlet), and no energy is corrected for that.", "In the reference determinant of B2GP-PLYP-D3(BJ), YI⁻ at the neutral's structure is a mixture of spins (⟨S²⟩ is 0.95, against 0.75 for a pure doublet), which makes B2GP-PLYP-D3(BJ) less sure."]}, "run_times": ["ωB97X-D3(BJ) relaxations of a neutral species, with its vibrations, and its single points in four functionals and with spin–orbit coupling, and its ions at that structure, its Hartree–Fock orbitals and its dipole in small fields, in PySCF, 3 runs (1 to 2 atoms): 43 to 335 s each on 4 vCPUs (AMD EPYC).", "CCSD(T) in a quadruple-zeta basis, in PySCF, 8 runs (1 to 2 atoms): 11 to 149 s each on 4 vCPUs (AMD EPYC).", "ωB97X-D3(BJ) relaxations of a cation, with its vibrations, and its single points in four functionals and with spin–orbit coupling, in PySCF, 3 runs (1 to 2 atoms): 52 to 128 s each on 4 vCPUs (AMD EPYC).", "ωB97X-D3(BJ) relaxations of an anion, with its vibrations, and its single points in four functionals and with spin–orbit coupling, in PySCF, 2 runs (1 to 2 atoms): 39 to 303 s each on 4 vCPUs (AMD EPYC).", "ωB97X-D3(BJ) relaxations of an anion, in PySCF (1 atoms): 60 s on 4 vCPUs (AMD EPYC)."]}